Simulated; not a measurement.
{"formula": "Gd2Cu(SO4)2(TeO3)2", "space_group": "P-1", "property": "refractive index and optical absorption", "method": {"name": "r²SCAN by independent particles, moved to HSE06's gap, without excitons, local fields, phonons or spin–orbit coupling", "program": "dft", "known_error": "We have no test on magnets, and in our tests on 54 other crystals with direct gaps over 1.2 eV, it missed the refractive index measured below the gap by 3% on average."}, "notes": ["The onsets share the error of HSE06's gap. In our tests on 44 magnetic insulators of 3d metals, HSE06 missed the measured gap, mostly an edge of absorption, by 0.7 eV on average, and was usually too wide.", "The remaining notes are on the crystal's structure and ground state.", "r²SCAN can choose the wrong magnetic order, or give one to a crystal that really has none."], "caution": "Some of these results are doubtful; see the notes after them.", "values": {"refractive_index_at_long_wavelengths": 1.78, "electronic_permittivity": 3.18, "refractive_index_at_589_nm": 1.8, "refractive_index_at_589_nm_by_polarisation": {"at 35° from c": 1.75, "at 57° from b": 1.82, "at 9° from a": 1.84}, "birefringence_at_long_wavelengths": 0.083, "birefringence_at_589_nm": 0.091, "abbe_number": 55, "onset_of_direct_absorption_at_1_per_μm_eV": 4.68, "onset_above_band_gap_eV": 0.31, "onset_of_direct_absorption_at_10_per_μm_eV": 6.5, "direct_absorption_at_589_nm_per_μm": 0, "efficiency_of_an_ideal_solar_cell_0.5_μm_thick_by_direct_absorption_percent": 0.0}, "structure": {"cell": {"a": 5.19, "b": 7.913, "c": 8.203, "alpha": 62.19, "beta": 74.17, "gamma": 85.37}, "sites": [["Gd", "2i", 0.0676, 0.25, 0.5203], ["Cu", "1a", 0, 0, 0], ["Te", "2i", 0.4923, 0.7298, 0.1504], ["S", "2i", 0.256, 0.7452, 0.753], ["O", "2i", 0.1387, 0.7444, 0.9365], ["O", "2i", 0.1493, 0.5835, 0.7422], ["O", "2i", 0.1791, 0.9191, 0.595], ["O", "2i", 0.2539, 0.9281, 0.1534], ["O", "2i", 0.2584, 0.5613, 0.3861], ["O", "2i", 0.2703, 0.1858, 0.7606], ["O", "2i", 0.4499, 0.2605, 0.2822]], "relaxed_in": "r²SCAN", "starting_structure": "a measured one from the Crystallography Open Database"}, "ground_state": {"method": "r²SCAN", "program": "dft", "energy_above_hull_meV_per_atom": 0, "magnetic_order": "antiferromagnetic"}, "notes_on_the_results": {"notes": ["Every transition is moved up by 2.67 eV, which makes the least direct gap 4.39 eV, as in HSE06. The band gap in HSE06 is 4.37 eV, and without phonons nothing is absorbed between the two.", "The transition across r²SCAN's least direct gap is forbidden or nearly so: its Kane energy 2|p|²/m is under 0.01 eV. No transition at that point up to 3.0 eV higher has a mean Kane energy of 1 eV.", "Some polarisation reaches 1 per μm at 4.66 eV, but from 4.79 to 5.45 eV none does, and only at 6.31 eV do they all. The first polarisation lies at 3° from a and the last at 20° from b, 75° apart. In between, the strongest absorption falls back to 0.00 per μm, at 4.86 eV.", "Up to 11 eV, the mean ε₂, smoothed, has peaks of 0.18 at 4.7 eV, 0.81 at 6.6 eV, 3.3 at 8.5 eV and 3.5 at 10.6 eV.", "The shift exceeds the gap that it corrects, so the strength of the absorption near the edge is uncertain. Where that absorption is strong, the index is uncertain too, even at long wavelengths. In a magnet one shift for all transitions is crude, and those within an ion's own shell, which colour many such crystals, are missing. If p, d or f levels of Te form a band edge, spin–orbit coupling mixes them, which can brighten a weak or forbidden transition, though not one that parity forbids, and can shrink the spread between polarisations. r²SCAN misplaces the f levels of Gd, so the transitions from or to them are unreliable.", "A weaker band lies below the main absorption, and the onset at 1 per μm may be either's.", "The remaining notes are on the crystal's structure and ground state.", "Without a U, the gap in r²SCAN of a compound with moments on an open d shell can be several times too narrow."]}, "run_times": {"this_property": ["HSE06 single point with band energies (42 atoms, 18 k-points, bands at 8 k-points, spin-polarised): 1.7 min on 32 vCPUs (AMD EPYC).", "r²SCAN single point with independent-particle optics, 2 runs (42 atoms, 80 k-points, spin-polarised): 2.0 min (1 k-point for the optics, 107 empty bands) and 36 min (171 empty bands) on 16 vCPUs (AMD EPYC).", "Together these used 11 vCPU-hours."]}}